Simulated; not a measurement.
{"formula": "Zr3As2", "space_group": "Pnma", "property": "relaxed structure and formation energy", "method": {"name": "r²SCAN", "program": "dft", "known_error": "On compounds other than oxides and halides in our tests, it missed measured formation enthalpies by 0.06 eV per atom and volumes by 1.6% on average. Its competing phases and elements may have used any of our builds. Put on one zero, their energies agreed within 0.13 meV per atom in nine of ten, but about one magnetic run in fifty ended in another state."}, "notes": ["A learned potential took the relaxation's first steps, and DFT finished it. No distortion of lower symmetry was looked for, except any that an order of spins or orbitals brings, so the crystal may be unstable against one.", "The hull is built from a list of measured and predicted phases of these elements, in the same method. Most of those were relaxed by a learned potential and then loosely by DFT, which in a few left the potential's cell as it was.", "In our tests the cohesive energies of 22 transition metals missed by 0.4 eV per atom on average, and a compound carries its elements' errors in proportion.", "The states at the Fermi level are averaged over about 0.1 eV.", "A label such as Zr1 counts that element's sites, in the structure's order.", "The formation energy is relative to ω-Zr (lower in r²SCAN than its usual form) and black As (not its usual form).", "Our list of phases has no other structure of this formula, so none was compared."], "structure": {"cell": {"a": 10.59, "b": 3.763, "c": 10.144}, "sites": [["Zr", "4c", 0.0442, 0.25, 0.1257], ["Zr", "4c", 0.2154, 0.25, 0.7966], ["Zr", "4c", 0.375, 0.25, 0.0677], ["As", "4c", 0.3061, 0.25, 0.5013], ["As", "4c", 0.4723, 0.25, 0.8212]], "relaxed_in": "r²SCAN", "before_relaxation": {"source": "a calculated one from the Materials Project", "space_group": "Pnma", "cell": {"a": 10.588, "b": 3.764, "c": 10.148}, "sites": [["Zr", "4c", 0.0443, 0.25, 0.1254], ["Zr", "4c", 0.2153, 0.25, 0.7963], ["Zr", "4c", 0.3758, 0.25, 0.0675], ["As", "4c", 0.3057, 0.25, 0.5008], ["As", "4c", 0.4722, 0.25, 0.8209]]}}, "values": {"formation_energy_eV_per_atom": -1.201, "energy_above_hull_meV_per_atom": 0, "cohesive_energy_eV_per_atom": 5.76, "band_gap_eV": 0.0, "states_at_fermi_level_per_eV_per_atom": 0.52, "unenhanced_sommerfeld_coefficient_mJ_per_K2_per_mol_of_atoms": 1.22, "density_g_per_cm3": 6.96, "volume_Å3_per_atom": 20.21, "magnetic_order": "none", "dimensions_of_bonding": 3, "is_polar": false, "nearest_neighbours_Å": {"Zr–As": 2.7}, "neighbours": {"Zr1": "5 As (2 at 2.74, 2 at 2.77 and 1 at 2.83 Å) and 11 Zr at 3.30 to 3.80 Å", "Zr2": "5 As at 2.73 to 3.15 Å and 10 Zr at 3.14 to 3.80 Å", "Zr3": "5 As (1 at 2.70, 2 at 2.72 and 2 at 2.77 Å) and 9 Zr at 3.14 to 3.76 Å", "As1": "8 Zr at 2.77 to 3.15 Å", "As2": "7 Zr at 2.70 to 2.84 Å"}, "lowest_mixture_of_other_formulas": [{"formula": "Zr7As4", "space_group": "C2/m", "share_of_atoms": 0.733, "formation_energy_eV_per_atom": -1.126, "structure_is_from": "the Materials Project"}, {"formula": "ZrAs", "space_group": "P6_3/mmc", "share_of_atoms": 0.267, "formation_energy_eV_per_atom": -1.332, "structure_is_from": "the Materials Project"}], "energy_above_that_mixture_meV_per_atom": -20}, "notes_on_the_results": {"notes": ["Through its 5 As, Zr1 shares edges with 11 Zr, and corners with 11 Zr (Zr–As–Zr 130 to 147°). Through its 5 As, Zr2 shares a face with 1 Zr, edges with 7 Zr, and corners with 16 Zr (Zr–As–Zr 84 to 150°). Through its 5 As, Zr3 shares a face with 1 Zr, edges with 8 Zr, and corners with 13 Zr (Zr–As–Zr 125 to 144°).", "The relaxed crystal is itself among the listed phases, one from the Materials Project, and the Materials Project or the COD lists a sample in its space group.", "No lower state came from starting with parallel or opposed spins."]}, "run_times": {"relaxation_and_ground_state": ["r²SCAN single point, 4 runs (20 atoms): from 19 s (108 k-points, light settings) to 39 s (24 k-points, spin-polarised) on 4 vCPUs (AMD EPYC), summing to 1.7 min.", "r²SCAN single point, 9 runs: from 15 s (20 atoms, 90 k-points, spin-polarised, light settings) to 44 s (40 atoms, 54 k-points, spin-polarised, light settings) on 16 vCPUs, summing to 3.4 min.", "r²SCAN relaxation (20 atoms, 96 k-points, 5 steps): 21 s on 16 vCPUs (AMD EPYC).", "r²SCAN single point with band energies (20 atoms, 126 k-points, bands at 132 k-points): 33 s on 16 vCPUs (AMD EPYC).", "Together these used 76 vCPU-minutes."]}}